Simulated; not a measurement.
{"formula": "LaGeBi", "space_group": "Cmcm", "property": "electric field gradients and quadrupole couplings", "method": {"name": "r²SCAN+rVV10", "program": "dft", "known_error": "In our tests on 74 crystals, 83 quadrupole couplings of various elements lay typically 10% from the measured ones, and within 25% four times in five, though small ones can be far off."}, "notes": ["The gradients are for atoms at rest. Vzz is the tensor's principal value of largest size. A coupling is the size of eQVzz/h, for the isotope's tabulated quadrupole moment Q (Stone, IAEA, INDC(NDS)-0833, 2021, and for Bi arXiv:2503.19488). The gradients are calculated with harder PAW data than usual, which can change the gradients at elements other than Bi by about a tenth.", "Spin–orbit coupling is left out, which can move the gradients at and beside Bi. In our tests it moved some heavy elements' by next to nothing, and Bi's in Bi₂Se₃ by over half."], "caution": "Some of these results are doubtful; see the notes after them.", "structure": {"cell": {"a": 4.551, "b": 17.757, "c": 4.205}, "sites": [["La", "4c", 0, 0.0976, 0.25], ["Ge", "4c", 0, 0.4559, 0.25], ["Bi", "4c", 0, 0.7472, 0.25]], "relaxed_in": "r²SCAN+rVV10", "starting_structure": "a calculated one from the Alexandria database"}, "values": {"sites": {"La": {"Vzz_1e21_V_per_m2": -3.92, "asymmetry": 0.05, "isotope": "139La", "quadrupole_coupling_size_MHz": 19.5, "highest_NQR_line_MHz": 4.19}, "Ge": {"Vzz_1e21_V_per_m2": -10.5, "asymmetry": 0.18, "isotope": "73Ge", "quadrupole_coupling_size_MHz": 49.6, "highest_NQR_line_MHz": 8.25}, "Bi": {"Vzz_1e21_V_per_m2": -84.2, "asymmetry": 0.16, "Vzz_axis": "along b", "isotope": "209Bi", "quadrupole_coupling_size_MHz": 859, "highest_NQR_line_MHz": 143}}}, "ground_state": {"method": "r²SCAN+rVV10", "program": "dft", "energy_above_hull_meV_per_atom": 26, "magnetic_order": "none"}, "notes_on_the_results": {"notes": ["By Löwdin's projections, Bi's p orbital along the axis of Vzz holds 1.36 electrons, and the two across it 0.97 each on average. These counts move charge from anions to cations, so they compare only between sites with like neighbours, and to about 0.03 electron. In our tests such counts followed large changes of a gradient, but not always those of about 10%.", "At La and Ge, a coarser mesh of k-points may change the gradient by up to a quarter, or by 0.04 × 10²¹ V/m² where it is small."]}, "run_times": {"this_property": ["r²SCAN+rVV10 single point with electric field gradients, 2 runs (6 atoms, 800 eV cutoff): 37 s (1,152 k-points) and 60 s (2,376 k-points) on 16 vCPUs (AMD EPYC).", "r²SCAN+rVV10 single point (6 atoms, 512 k-points): 31 s on 4 vCPUs (AMD EPYC).", "Together these used 28 vCPU-minutes."]}}